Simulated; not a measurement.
{"material": "A free film of monoclinic (P2₁/c) HfO2 with (-101) faces, 8 layers of cations thick, at its crystal's own lattice, with 3 × (O added as a peroxide) on each face of the cell", "series": ["A free film of monoclinic (P2₁/c) HfO2 with (-101) faces, 8 layers of cations thick, at its crystal's own lattice, with both faces ended alike. What changes is the ending.", "A free film of HfO2 with faces that come from the fluorite cube's {110}, 8 layers of cations thick, at its crystal's own lattice, with 3 × (O added as a peroxide) on each face of the cell. What changes is the phase and its face.", "A free film of monoclinic (P2₁/c) HfO2 with (-101) faces, 8 layers of cations thick, at its crystal's own lattice, with n × (O added as a peroxide) on each face of the cell. What changes is the number n.", "A free film of a compound in the phase monoclinic (P2₁/c) with (-101) faces, 8 layers of cations thick, at its crystal's own lattice, with 3 × (O added as a peroxide) on each face of the cell. What changes is the compound."], "method": "Plane-wave PAW DFT in VASP 6.6.1, with static nuclei and a 600 eV cutoff, on a neutral periodic film of Hf16O38 with 14 Å of vacuum and a dipole correction. It was cut from the crystal's r²SCAN+rVV10 structure (indexed on a cell of 5.087, 5.183 and 5.249 Å at 90.0°, 99.3° and 90.0°), with a face of 5.183 × 6.693 Å at 90.0°. Energies are on a 2×1 k-mesh that is shifted off Γ. Levels are on a 2×2 one with Γ, which can miss a band's edge, and so are HSE06's energies, as differences from r²SCAN+rVV10's. One-shot HSE06 is HSE06's energy and levels on r²SCAN+rVV10's orbitals, without self-consistency. There is no vibrational energy, substrate or electrode. The learned potential PET-MAD, with an electrostatic term of ours, relaxed 604 arrangements of a face on 2 cuts of the crystal, with the inside held, and then 63 whole films. With its steps, r²SCAN+rVV10 relaxed 3 structures, and this is the lowest that keeps the phase. The others ended +0.11 and +0.24 eV from it. No larger cell was searched, and no other phase unless the film fell into it. Every atom was free, with no symmetry. The other functionals' values are single points on that structure and on its crystal's. By our own marks, a film keeps its phase if at most a twentieth of its middle layers' bonds break, as few are new, and as vectors they lie within 0.42 Å of the crystal's on average. A bond that moves by over 1.2 Å counts as broken.", "known_errors": ["We have no measured energy for this sort of ending.", "The crystals' ionisation energies in HSE06, one-shot or self-consistent, against 9 from photoemission on oxides and GaN: 7% off on average (our mark is 10%), and 3 are too large in size; the changes between them are 71% off (mark 50%), and 24 of 27 go the right way. This missed our marks.", "A search with twice the effort, from another seed, found a lower form, by over 0.02 J/m², in 3 of 34 films with an ending or moved ions that keep their phase. The largest gain was 0.09 J/m², or 8% of their mean surface energy.", "The records give the forms so found, but a film with no such start may have missed as much.", "In PBEsol, Quantum ESPRESSO's energies for each area differ from VASP's by 1.1% on average, in 82 of our bare films.", "On average over the 348 of our bare HfO2 films that had both, one-shot HSE06 differs from self-consistent HSE06 by 0.3% in the energy for each area, +0.05 eV (+0.6%) in the ionisation energy and +0.13 eV (+2.5%) in the gap.", "Another code, our DFT code, with its own PAW files, puts the polar, antipolar and tetragonal crystals' r²SCAN+rVV10 energies over the monoclinic's within 2.1 meV per cation of VASP's, and within 3.5%."], "thickness_at_the_crystal's_density_nm": 1.57, "r²SCAN+rVV10_phase": "Of the 78 bonds that its middle has as cut, it has broken 0, and it has made 0 new. As vectors they lie 0.06 Å from the crystal's. The coordination there is 6.8. So it keeps its phase.", "energies": {"about": "The film's energy over that of its crystal and the gases, for the area of its two faces, so it's their mean. The cell takes up 3 O2, as free molecules at 0 K.", "surface_energy_J_per_m2": {"r²SCAN+rVV10": 2.41, "r²SCAN": 2.299, "PBEsol": 2.002, "LDA": 1.854, "one-shot HSE06": 2.344, "spread_as_percent_of_the_main_value": 23}, "the_compound's_usual_phase": "monoclinic (P2₁/c)", "the_film's_energy_over_that_phase's_crystal_and_the_gases_meV_per_cation": {"r²SCAN+rVV10": 652.3, "r²SCAN": 622.3, "PBEsol": 541.7, "LDA": 501.6, "one-shot HSE06": 634.4}, "coverage": "8.65 × (O added as a peroxide) per nm²", "energy_of_the_change_from_the_bare_film_eV": {"for": "each (O added as a peroxide)", "r²SCAN+rVV10": 0.404, "r²SCAN": 0.493, "PBEsol": 0.365, "LDA": 0.101, "one-shot HSE06": 0.629, "methods_agree_on_the_sign": "yes"}}, "r²SCAN+rVV10_stress": {"about": "The film's stress beyond its crystal's, as the mean of its two faces. It's positive where a face would shrink, and x is along the cell's first axis.", "surface_stress_N_per_m": {"xx": -0.95, "yy": 1.59, "xy": 0.0}}, "levels_eV": {"the_top's_vacuum_over_the_bottom's": {"r²SCAN+rVV10": 0.0, "r²SCAN": 0.0, "PBEsol": 0.0, "LDA": 0.0}, "about_the_edges": "Against the vacuum beside each face. The film's own edges are its last filled and first empty levels, wherever in the film they lie. The crystal's edges are those of the bulk, placed by the mean potential at the middle layers' cations, so they leave out surface states and confinement.", "the_film's_own_edges": {"r²SCAN+rVV10": {"top": {"ionisation_energy": 7.48, "electron_affinity": 3.92}, "bottom": {"ionisation_energy": 7.48, "electron_affinity": 3.92}, "gap": 3.56}, "one-shot HSE06": {"top": {"ionisation_energy": 8.36, "electron_affinity": 3.38}, "bottom": {"ionisation_energy": 8.36, "electron_affinity": 3.38}, "gap": 4.98}}, "the_crystal's_edges": {"r²SCAN+rVV10": {"top": {"ionisation_energy": 8.45, "electron_affinity": 3.9}, "bottom": {"ionisation_energy": 8.45, "electron_affinity": 3.9}, "gap": 4.55}, "one-shot HSE06": {"top": {"ionisation_energy": 9.19, "electron_affinity": 3.43}, "bottom": {"ionisation_energy": 9.19, "electron_affinity": 3.44}, "gap": 5.76}}, "change_in_the_crystal's_ionisation_energy_from_the_bare_film_as_the_faces'_mean": {"r²SCAN+rVV10": 1.41, "one-shot HSE06": 1.41, "methods_agree_on_the_sign": "yes"}, "a_triplet's_energy_over_this_state_in_r²SCAN+rVV10": "about 3.9. "}, "r²SCAN+rVV10_structure": {"about": "Coordinations are Hoppe's effective ones, with their weighted bond lengths. An anion's charge is Bader's, with its hydrogens'. A face's anions are those down to 1.2 Å under its outer layer of cations.", "space_group_within_0.05_A": "P2_1", "its_cut_leaves_two_like_faces": true, "the_crystal": {"coordination": 6.8, "bond_A": 2.125, "bader_charge_e": 2.65, "anions": ["4 O on 3 cations at 2.08 Å, -1.30 e", "4 O on 4 cations at 2.19 Å, -1.35 e"]}, "layers_of_cations_from_the_top": {"coordination": [7.2, 7.2, 6.8, 6.8, 6.7, 6.8, 7.2, 7.2], "bond_A": [2.137, 2.135, 2.124, 2.125, 2.125, 2.124, 2.135, 2.137], "bader_charge_e": [2.62, 2.65, 2.65, 2.65, 2.65, 2.65, 2.65, 2.62]}, "spacings_between_them_A": [2.046, 1.988, 1.972, 1.976, 1.972, 1.988, 2.046], "their_changes_from_the_crystal's_percent": [3.9, 1.0, 0.2, 0.4, 0.2, 1.0, 3.9], "each_face's_anions_and_any_foreign_ones_inside": {"top": ["1 O on 3 cations at 2.08 Å, -1.27 e", "1 O of a peroxide on 1 cation at 1.99 Å, -0.55 e", "3 O of a peroxide on 2 cations at 2.20 Å, -0.64 e", "2 O of a peroxide on 3 cations at 2.20 Å, -0.76 e"], "bottom": ["1 O on 3 cations at 2.08 Å, -1.27 e", "1 O of a peroxide on 1 cation at 1.99 Å, -0.55 e", "3 O of a peroxide on 2 cations at 2.20 Å, -0.64 e", "2 O of a peroxide on 3 cations at 2.20 Å, -0.76 e"]}, "cell_A": [[5.183, 0.0, 0.0], [0.0, 6.693, 0.0], [0.0, 0.0, 31.8]], "fractional_positions": {"O": "0.9771 0.9502 0.7803; 0.1796 0.3771 0.7514; 0.8410 0.8146 0.7508; 0.7269 0.3928 0.7198; 0.3404 0.8051 0.7159; 0.2138 0.3065 0.7073; 0.1409 0.9106 0.6902; 0.6740 0.0670 0.6817; 0.7481 0.6481 0.6596; 0.2512 0.5803 0.6512; 0.3208 0.1562 0.6293; 0.8283 0.3265 0.6199; 0.7552 0.9071 0.5981; 0.2434 0.8370 0.5892; 0.1693 0.4186 0.5651; 0.6666 0.5845 0.5591; 0.7425 0.1663 0.5351; 0.2584 0.0960 0.5271; 0.3363 0.6795 0.5026; 0.8365 0.8429 0.4974; 0.7583 0.4264 0.4728; 0.2426 0.3561 0.4649; 0.1663 0.9379 0.4409; 0.6692 0.1038 0.4348; 0.7432 0.6855 0.4108; 0.2551 0.6153 0.4019; 0.3282 0.1961 0.3801; 0.8208 0.3662 0.3707; 0.7509 0.9421 0.3488; 0.2478 0.8744 0.3404; 0.1736 0.4555 0.3183; 0.6408 0.6118 0.3097; 0.7137 0.2160 0.2927; 0.8400 0.7174 0.2841; 0.2266 0.1296 0.2802; 0.3407 0.7076 0.2492; 0.6795 0.1449 0.2485; 0.4770 0.5722 0.2197", "Hf": "0.9203 0.1199 0.7299; 0.0151 0.6055 0.7099; 0.5439 0.3565 0.6630; 0.4620 0.8691 0.6482; 0.9625 0.6137 0.6014; 0.0417 0.1301 0.5848; 0.5417 0.8722 0.5398; 0.4603 0.3906 0.5224; 0.9603 0.1318 0.4776; 0.0417 0.6503 0.4602; 0.5416 0.3924 0.4152; 0.4624 0.9088 0.3986; 0.9618 0.6534 0.3518; 0.0437 0.1660 0.3370; 0.5147 0.9168 0.2900; 0.4201 0.4025 0.2701"}}, "run_times": ["a crystal's r²SCAN+rVV10 relaxation in VASP, with steps from PET-MAD (12 atoms): 473 s on 16 vCPUs (AMD EPYC).", "a search of the faces with the learned potential PET-MAD, 7 runs (48 to 54 atoms): 101 to 288 s each on 16 vCPUs (AMD EPYC, Intel Xeon).", "a film's r²SCAN+rVV10 relaxation in VASP, with steps from PET-MAD, 4 runs (48 to 54 atoms): 413 to 1,020 s each on 16 vCPUs (AMD EPYC).", "relaxations with the learned potential PET-MAD, 4 runs (48 to 54 atoms): 22 to 50 s each on 8 vCPUs (AMD EPYC, Intel Xeon).", "a film's single points in VASP, in r²SCAN+rVV10, r²SCAN, PBEsol and the LDA, with Bader's charges by critic2, 2 runs (48 to 54 atoms): 663 to 932 s each on 16 vCPUs (AMD EPYC).", "a film's r²SCAN+rVV10 single point in VASP, as a triplet (54 atoms): 2,091 s on 16 vCPUs (AMD EPYC).", "a film's one-shot HSE06 single point in VASP, after one in r²SCAN+rVV10, 2 runs (48 to 54 atoms): 652 to 1,160 s each on 16 vCPUs (AMD EPYC).", "a crystal's single points in VASP, in r²SCAN+rVV10, r²SCAN, PBEsol and the LDA, with Bader's charges by critic2 (12 atoms): 165 s on 8 vCPUs (Intel Xeon).", "a crystal's one-shot HSE06 single point in VASP, after one in r²SCAN+rVV10, 2 runs (12 atoms): 103 to 135 s each on 8 vCPUs (AMD EPYC, Intel Xeon).", "a crystal's single points in VASP, in r²SCAN+rVV10, r²SCAN, PBEsol and the LDA, with Bader's charges by critic2 (12 atoms): 176 s on 16 vCPUs (AMD EPYC).", "a film's HSE06 single point in VASP, after one in r²SCAN+rVV10 (48 atoms): 3,932 s on 32 vCPUs (AMD EPYC).", "a crystal's HSE06 single point in VASP, after one in r²SCAN+rVV10 (12 atoms): 998 s on 16 vCPUs (AMD EPYC).", "a molecule's r²SCAN+rVV10 relaxation in VASP, with steps from PET-MAD, and its single points in the other functionals (2 atoms): 832 s on 16 vCPUs (AMD EPYC)."]}